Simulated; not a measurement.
{"formula": "BaSr3Mg2", "space_group": "P4mm", "property": "Bader charges", "method": {"name": "r²SCAN, with Bader's analysis of the density", "program": "our DFT code", "known_error": "In our tests on over 100 crystals, our DFT code's and VASP's mean charges of an element differed by 0.01 e in the median, and by about 0.3 e at most, in perchlorates, where our DFT code's match a calculation with all the electrons."}, "notes": ["Sites are numbered by element in the order of the structure's list, and are given only where an element's atoms differ by 0.05 e or more.", "A Bader charge is not an oxidation state: in a salt it's usually smaller, and in an alloy it also counts how the atoms share the space.", "Our own script averages the atoms' charges, and gives any maximum of the density on a bond between two like atoms of a non-metal or metalloid to those atoms.", "Electrons between the atoms, as in an electride, count as an atom's unless the density has a maximum there."], "values": {"mean_charges_e": {"Ba": 0.73, "Sr": 0.85, "Mg": -1.64}, "charges_of_unlike_sites_e": {"Sr1": 0.88, "Sr2": 0.91, "Sr3": 0.76, "Mg1": -1.72, "Mg2": -1.56}, "mean_basin_volumes_Å3": {"Ba": 43.0, "Sr": 35.3, "Mg": 60.9}}, "structure": {"cell": {"a": 4.269, "c": 14.86}, "sites": [["Ba", "1a", 0, 0, 0], ["Sr", "1a", 0, 0, 0.2844], ["Sr", "1b", 0.5, 0.5, 0.4949], ["Sr", "1b", 0.5, 0.5, 0.771], ["Mg", "1a", 0, 0, 0.6333], ["Mg", "1b", 0.5, 0.5, 0.1507]], "relaxed_in": "r²SCAN", "starting_structure": "a calculated one from the Open Quantum Materials Database"}, "ground_state": {"method": "r²SCAN", "program": "our DFT code", "energy_above_hull_meV_per_atom": 31, "magnetic_order": "none"}, "run_times": {"this_property": ["Our DFT code, r²SCAN single point with Bader charges (6 atoms, 324 k-points): 16 s on 4 vCPUs (AMD EPYC)."]}}